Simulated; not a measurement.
{"formula": "Co2Ni9Ir", "space_group": "P4/mmm", "property": "plasma frequency and Fermi velocity", "method": {"name": "r²SCAN", "program": "The DFT code and BoltzTraP2 26.3.1", "known_error": "In our tests on 28 metals, its plasma frequencies missed the measured ones by 13% in the median and were mostly too high, most of all in the magnets Fe and FeSn, at 1.7 and 2.6 times the measured."}, "notes": ["BoltzTraP2 interpolated the bands from 2464 irreducible k-points. The sums over the Fermi surface are at 300 K, without spin–orbit coupling. The plasma frequency is Drude's, unscreened. All electrons are taken to have one mean free path λ, which isn't calculated. Correlations that make electrons heavier are left out.", "These are the figures of the magnetic order that is given, and can change much with that order.", "The remaining notes are on the crystal's structure and ground state.", "r²SCAN puts the magnetic metals Cr, Fe and Co too low in energy beside many of their compounds, so one that has been made can seem unstable, most of all where that element is among its competing phases.", "The magnetic orders were compared without spin–orbit coupling, which is strong on Ir, and can change which is lowest.", "r²SCAN can give a metal moments that are too large, or that the real one lacks, and can choose the wrong order."], "structure": {"cell": {"a": 3.564, "c": 10.375}, "sites": [["Co", "2g", 0, 0, 0.3386], ["Ni", "1c", 0.5, 0.5, 0], ["Ni", "2e", 0, 0.5, 0.5], ["Ni", "2h", 0.5, 0.5, 0.337], ["Ni", "4i", 0, 0.5, 0.1752], ["Ir", "1a", 0, 0, 0]], "relaxed_in": "r²SCAN", "starting_structure": "a calculated one from the Alexandria database"}, "values": {"plasma_frequency_eV": 5.52, "rms_fermi_velocity_1e5_m_per_s": 3.36, "resistivity_times_mean_free_path_1e-16_ohm_m2": 7.4, "lowest_plasma_frequency_eV": 5.39, "highest_plasma_frequency_eV": 5.58, "resistivity_times_mean_free_path_along_best_axis_1e-16_ohm_m2": 7.17, "resistivity_times_mean_free_path_along_worst_axis_1e-16_ohm_m2": 7.89, "spin_polarisation_of_current_percent": 53}, "ground_state": {"method": "r²SCAN", "program": "dft", "energy_above_hull_meV_per_atom": 33, "magnetic_order": "ferromagnetic"}, "notes_on_the_results": {"notes": ["The plasma frequency is 5.58 eV in the ab plane and 5.39 along c, with a root mean square of 5.52.", "The resistivity times λ is 7.17 × 10⁻¹⁶ Ω m² in the ab plane and 7.89 along c, with a harmonic mean of 7.40.", "The mean plasma frequency is 4.83 eV for the majority spin and 2.66 eV for the minority spin, which add in squares. In these sums the two spins have 0.17 and 0.96 states per eV and atom, with root-mean-square velocities of 7.55 and 1.76 × 10⁵ m/s. With one relaxation time, the current's spin polarisation is 53%, in favour of the majority spin."]}, "run_times": {"this_property": ["r²SCAN single point with band energies, 24 runs (12 atoms, 784 k-points, spin-polarised): from 18 s (bands at 72 k-points) to 94 s (bands at 308 k-points) on 16 vCPUs, summing to 13 min.", "BoltzTraP2, band interpolation and Boltzmann transport, 5 runs (12 atoms): from 30 s (28 bands, 72 irreducible k-points) to 76 s (29 bands, 2,464 irreducible k-points) on 4 vCPUs (AMD EPYC), summing to 3.4 min.", "Together these used 3.8 vCPU-hours."]}}